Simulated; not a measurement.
{"material": "amorphous Ga₂O₃ on SiGe", "family": "amorphous insulators on silicon, germanium and other cubic channels", "design": {"channel": "SiGe", "host": "Ga", "guest": null, "share": 0.3, "nitrogen": 0}, "what": "one periodic stack of amorphous Ga₂O₃ and SiGe(001), with two interfaces", "formula": "Ga58Ge44O103Si44", "method": "A stack is periodic, with two abrupt interfaces on SiGe(001), and has no native oxide, interlayer, hydrogen or fixed charge. The insulator has just enough extra anions to take the electrons of the faces' cut bonds. The channel is an unstrained, ordered cell of eight atoms, and not a random alloy. The insulator was melted and quenched between the faces by the learned potential PET-MAD, with every mass set to 25 u, under restraints that keep the channel whole, its back bonds free of anions, the anions apart and the film unpolarised. Then r²SCAN relaxed it for up to about eight steps at one k-point, with the channel's inner planes held, and lined up the two sides by the potentials at their atoms. The insulator's edges are medians over 6 cells of the glass alone, which PET-MAD quenched and r²SCAN relaxed. They are from PBE0 with 1/ε∞ of exact exchange, in one snapshot of PET-MAD's zero-point and 300 K vibrations. The channel's edges are HSE06's at r²SCAN's lattice, with the valence edge raised as spin–orbit coupling raises r²SCAN's. The code is our DFT code, but for the channel's lattice and spin–orbit shift and the glass's ε∞, which are VASP's.", "check_against_measurements": {"summary": "This method failed its check, against internal photoemission from one group on 12 channels and photoemission from seven groups on silicon. Between channels, a change in the insulator's conduction edge over the channel's valence edge was 0.68 eV off (root mean square), where 0.5 was allowed and predicting no change gives 0.70. A change of insulator was 0.69 eV off for electrons, against 0.64, and 0.87 for holes, against 0.92. Without silica, both were about twice as far off as predicting no change. Against internal photoemission, the conduction edges of insulators other than silica lay 0.5 eV too low on silicon, on average, and 0.5 eV too high on germanium. Barriers for holes were 0.7 eV too high on average, and Al₂O₃'s and HfO₂'s on silicon 0.9 to 2.3 eV too high. Nine of the alloy channels weren't compared, SiGe among them. The channel's gap, which the barrier for electrons subtracts, is unchecked, as are the density, the permittivity and the bonds.", "properties": {}}, "caveats": ["The potential feels no long-range field, and it sets where the ions near the interface end up, and so the interface's dipole. Melting eight pairs again in r²SCAN moved their mean barriers by up to 0.7 eV, and the standard errors leave that out.", "A stack has a gap if r²SCAN gives it over 0.3 eV at its one k-point. The others are averaged in, and the mean is unsound if they are the majority.", "By our own rule, a cell is partly crystallised if its cations' strongest Bragg peak is over half a perfect crystal's. Glassy ones have 0.15 to 0.4 of it, and some lie between.", "The hybrid's gaps of these glasses can miss those of real films by about 2 eV either way. Silica's is 9.9 eV against a measured 8.9 (Afanas'ev and Stesmans, 2000)."], "this_stack": {"electron_barrier_ev": null, "hole_barrier_ev": null, "r2scan_gap_at_one_k_point_ev": 0.023}, "mean_of_all_stacks": {"electron_barrier_ev": null, "hole_barrier_ev": null, "percent_with_a_gap": 20.0}, "partly_crystallised": false, "strongest_bragg_peak_of_the_cations": 0.164, "mean_atom_of_the_channel_faces": {"bonds_to_insulator_anions": 2.062, "bonds_to_insulator_cations": 0.0, "bonds_along_the_face": 0.0, "share_with_under_four_bonds": 0.0}, "largest_force_left_ev_angstrom": 0.15, "quench_ps": 15.0, "structure_from_learned_potential": {"lattice_angstrom": [[11.106, 0.0, 0.0], [0.0, 11.106, 0.0], [0.0, 0.0, 33.588]], "sites_fractional": [["Si", 0.9988, 0.976, 0.4195], ["Ge", 0.2553, 0.2556, 0.4151], ["Si", 0.0392, 0.5071, 0.4158], ["Ge", 0.2329, 0.7333, 0.4111], ["Si", 0.5377, 0.0216, 0.4133], ["Ge", 0.732, 0.2454, 0.418], ["Si", 0.4688, 0.4689, 0.4185], ["Ge", 0.776, 0.7833, 0.4141], ["Si", 0.1271, 0.3741, 0.3698], ["Ge", 0.3836, 0.1184, 0.3744], ["Si", 0.1179, 0.8742, 0.3712], ["Ge", 0.3877, 0.6226, 0.3743], ["Si", 0.6136, 0.375, 0.3743], ["Ge", 0.889, 0.1288, 0.3789], ["Si", 0.634, 0.8848, 0.3701], ["Ge", 0.8827, 0.6173, 0.3779], ["Si", 0.0023, 0.2486, 0.3318], ["Ge", 0.2477, 0.0004, 0.3321], ["Si", 0.9985, 0.7445, 0.3317], ["Ge", 0.2534, 0.5043, 0.3307], ["Si", 0.5004, 0.2494, 0.3314], ["Ge", 0.7589, 0.0115, 0.3313], ["Si", 0.5077, 0.7524, 0.3322], ["Ge", 0.7455, 0.5013, 0.3342], ["Si", 0.1223, 0.125, 0.2893], ["Ge", 0.3778, 0.375, 0.2893], ["Si", 0.1223, 0.625, 0.2893], ["Ge", 0.3778, 0.875, 0.2893], ["Si", 0.6223, 0.125, 0.2893], ["Ge", 0.8778, 0.375, 0.2893], ["Si", 0.6223, 0.625, 0.2893], ["Ge", 0.8778, 0.875, 0.2893], ["Si", 0.0027, 0.0, 0.248], ["Ge", 0.2472, 0.25, 0.248], ["Si", 0.0027, 0.5, 0.248], ["Ge", 0.2472, 0.75, 0.248], ["Si", 0.5027, 0.0, 0.248], ["Ge", 0.7472, 0.25, 0.248], ["Si", 0.5027, 0.5, 0.248], ["Ge", 0.7472, 0.75, 0.248], ["Si", 0.1223, 0.375, 0.2067], ["Ge", 0.3778, 0.125, 0.2067], ["Si", 0.1223, 0.875, 0.2067], ["Ge", 0.3778, 0.625, 0.2067], ["Si", 0.6223, 0.375, 0.2067], ["Ge", 0.8778, 0.125, 0.2067], ["Si", 0.6223, 0.875, 0.2067], ["Ge", 0.8778, 0.625, 0.2067], ["Si", 0.0027, 0.25, 0.1653], ["Ge", 0.2472, 0.0, 0.1653], ["Si", 0.0027, 0.75, 0.1653], ["Ge", 0.2472, 0.5, 0.1653], ["Si", 0.5027, 0.25, 0.1653], ["Ge", 0.7472, 0.0, 0.1653], ["Si", 0.5027, 0.75, 0.1653], ["Ge", 0.7472, 0.5, 0.1653], ["Si", 0.1223, 0.125, 0.124], ["Ge", 0.3778, 0.375, 0.124], ["Si", 0.1223, 0.625, 0.124], ["Ge", 0.3778, 0.875, 0.124], ["Si", 0.6223, 0.125, 0.124], ["Ge", 0.8778, 0.375, 0.124], ["Si", 0.6223, 0.625, 0.124], ["Ge", 0.8778, 0.875, 0.124], ["Si", 0.9981, 0.0012, 0.084], ["Ge", 0.2538, 0.2502, 0.0822], ["Si", 0.0038, 0.4968, 0.0838], ["Ge", 0.2538, 0.7462, 0.0825], ["Si", 0.5047, 0.0023, 0.0809], ["Ge", 0.744, 0.255, 0.0822], ["Si", 0.5008, 0.5032, 0.0814], ["Ge", 0.7491, 0.7512, 0.0816], ["Si", 0.1269, 0.3769, 0.0427], ["Ge", 0.3909, 0.1367, 0.0386], ["Si", 0.1181, 0.8702, 0.0468], ["Ge", 0.3882, 0.6369, 0.0359], ["Si", 0.603, 0.3635, 0.0414], ["Ge", 0.8851, 0.1347, 0.0424], ["Si", 0.6279, 0.8806, 0.0386], ["Ge", 0.8841, 0.6219, 0.0429], ["Si", 0.0383, 0.2265, 0.0027], ["Ge", 0.2363, 0.0077, 0.0094], ["Si", 0.0222, 0.7335, 0.0036], ["Ge", 0.228, 0.5243, 0.0006], ["Si", 0.4992, 0.1988, 0.9771], ["Ge", 0.7384, 0.0354, 0.9994], ["Si", 0.5437, 0.7398, 0.9934], ["Ge", 0.7289, 0.5079, 0.0075], ["Ga", 0.8793, 0.7776, 0.8609], ["Ga", 0.9012, 0.3873, 0.9324], ["Ga", 0.7371, 0.2919, 0.854], ["Ga", 0.1334, 0.378, 0.4931], ["Ga", 0.5736, 0.5555, 0.8597], ["O", 0.8179, 0.7106, 0.7429], ["O", 0.2635, 0.4957, 0.749], ["O", 0.6528, 0.0117, 0.8021], ["O", 0.0033, 0.4197, 0.8904], ["Ga", 0.9433, 0.1825, 0.5581], ["O", 0.5762, 0.344, 0.5254], ["O", 0.2279, 0.1223, 0.7567], ["O", 0.829, 0.4301, 0.5497], ["Ga", 0.2318, 0.1857, 0.7043], ["Ga", 0.0959, 0.1323, 0.7926], ["O", 0.576, 0.7236, 0.8568], ["O", 0.2532, 0.0298, 0.6815], ["O", 0.4651, 0.0101, 0.7481], ["Ga", 0.1168, 0.9135, 0.6821], ["Ga", 0.4834, 0.7356, 0.8093], ["O", 0.501, 0.5089, 0.907], ["O", 0.7455, 0.957, 0.722], ["Ga", 0.9257, 0.7327, 0.7833], ["O", 0.3759, 0.1974, 0.6348], ["O", 0.7113, 0.4717, 0.8729], ["Ga", 0.6244, 0.6421, 0.7294], ["O", 0.1045, 0.1804, 0.847], ["Ga", 0.3695, 0.0387, 0.6358], ["O", 0.1735, 0.5397, 0.6709], ["Ga", 0.3716, 0.9661, 0.8468], ["O", 0.4611, 0.928, 0.6667], ["Ga", 0.6177, 0.9373, 0.7564], ["Ga", 0.0975, 0.9951, 0.8706], ["O", 0.5474, 0.0467, 0.5734], ["Ga", 0.378, 0.4087, 0.9242], ["O", 0.786, 0.2435, 0.7408], ["O", 0.2898, 0.4173, 0.5102], ["O", 0.0266, 0.4284, 0.455], ["O", 0.998, 0.5756, 0.6011], ["O", 0.2939, 0.9447, 0.5952], ["Ga", 0.6027, 0.8259, 0.9007], ["Ga", 0.461, 0.4417, 0.5076], ["Ga", 0.3679, 0.8781, 0.4792], ["Ga", 0.1877, 0.8425, 0.7843], ["O", 0.8854, 0.4053, 0.6834], ["O", 0.3086, 0.3334, 0.8784], ["Ga", 0.7081, 0.0538, 0.5586], ["O", 0.9367, 0.6758, 0.681], ["Ga", 0.1142, 0.9601, 0.5852], ["O", 0.5073, 0.5195, 0.4611], ["O", 0.1099, 0.4548, 0.8255], ["Ga", 0.7336, 0.3291, 0.5138], ["O", 0.8917, 0.8847, 0.4323], ["Ga", 0.4306, 0.2605, 0.8461], ["O", 0.9281, 0.0923, 0.7787], ["Ga", 0.3647, 0.9339, 0.713], ["O", 0.6513, 0.6498, 0.5322], ["Ga", 0.2245, 0.3994, 0.642], ["O", 0.0133, 0.8393, 0.886], ["Ga", 0.9014, 0.3244, 0.7684], ["O", 0.9904, 0.0497, 0.9108], ["Ga", 0.0147, 0.4238, 0.5701], ["Ga", 0.4183, 0.9721, 0.5523], ["O", 0.5099, 0.3335, 0.9539], ["O", 0.8982, 0.149, 0.6775], ["O", 0.2553, 0.452, 0.9543], ["O", 0.2332, 0.8533, 0.7311], ["Ga", 0.973, 0.2881, 0.6579], ["O", 0.3646, 0.3691, 0.4273], ["O", 0.7674, 0.463, 0.9554], ["O", 0.4756, 0.5562, 0.7299], ["O", 0.3054, 0.0082, 0.5107], ["O", 0.3475, 0.8327, 0.8135], ["O", 0.5308, 0.7997, 0.9496], ["O", 0.7889, 0.1764, 0.5308], ["Ga", 0.1193, 0.4501, 0.7695], ["Ga", 0.8431, 0.1244, 0.9094], ["O", 0.1382, 0.2858, 0.6738], ["Ga", 0.4143, 0.4683, 0.7722], ["Ga", 0.1621, 0.0883, 0.4964], ["O", 0.6349, 0.1498, 0.9831], ["O", 0.0641, 0.2863, 0.7655], ["Ga", 0.5304, 0.7736, 0.6528], ["O", 0.0101, 0.8301, 0.5786], ["Ga", 0.1405, 0.3331, 0.8635], ["O", 0.4202, 0.129, 0.9443], ["O", 0.5709, 0.7717, 0.7645], ["O", 0.7932, 0.0125, 0.9483], ["O", 0.8491, 0.0745, 0.5915], ["O", 0.4243, 0.5553, 0.5492], ["O", 0.9712, 0.9286, 0.7088], ["Ga", 0.4654, 0.2882, 0.6692], ["O", 0.7193, 0.5029, 0.7261], ["O", 0.9706, 0.2911, 0.6042], ["O", 0.4725, 0.5649, 0.8142], ["O", 0.4714, 0.7673, 0.6016], ["O", 0.476, 0.9452, 0.4474], ["O", 0.7536, 0.892, 0.5478], ["O", 0.2901, 0.9149, 0.9705], ["O", 0.4845, 0.9402, 0.8882], ["Ga", 0.3328, 0.5611, 0.6953], ["O", 0.2218, 0.6819, 0.5765], ["O", 0.8883, 0.6365, 0.8322], ["O", 0.5754, 0.2842, 0.8693], ["O", 0.4515, 0.8306, 0.5248], ["Ga", 0.8366, 0.8126, 0.5907], ["O", 0.1307, 0.9719, 0.8149], ["O", 0.7573, 0.6759, 0.6058], ["O", 0.771, 0.3235, 0.4605], ["O", 0.3807, 0.699, 0.6674], ["O", 0.0688, 0.013, 0.6351], ["Ga", 0.8105, 0.0226, 0.8127], ["O", 0.8529, 0.3592, 0.8202], ["Ga", 0.7772, 0.5782, 0.5631], ["O", 0.0346, 0.3012, 0.5304], ["O", 0.8238, 0.8853, 0.6424], ["O", 0.8659, 0.864, 0.8142], ["Ga", 0.5068, 0.6959, 0.5521], ["O", 0.9769, 0.2832, 0.9637], ["O", 0.0795, 0.0719, 0.5458], ["Ga", 0.2578, 0.5248, 0.5535], ["Ga", 0.9034, 0.0288, 0.6396], ["Ga", 0.8667, 0.0743, 0.7265], ["Ga", 0.0448, 0.6764, 0.5567], ["O", 0.4295, 0.3159, 0.7928], ["Ga", 0.947, 0.4862, 0.8414], ["Ga", 0.6372, 0.4018, 0.9207], ["O", 0.9433, 0.8096, 0.9728], ["Ga", 0.3007, 0.7539, 0.6182], ["O", 0.8, 0.1277, 0.8557], ["O", 0.1279, 0.6191, 0.424], ["Ga", 0.3948, 0.1582, 0.7676], ["O", 0.0863, 0.7162, 0.7838], ["O", 0.1151, 0.6341, 0.9853], ["O", 0.772, 0.8248, 0.8999], ["O", 0.2573, 0.9859, 0.8867], ["O", 0.1949, 0.2291, 0.4663], ["O", 0.0774, 0.0118, 0.4575], ["Ga", 0.3701, 0.9798, 0.9294], ["O", 0.3759, 0.4285, 0.6629], ["O", 0.6241, 0.29, 0.668], ["O", 0.2608, 0.7758, 0.4607], ["O", 0.1917, 0.4143, 0.5906], ["O", 0.6542, 0.741, 0.6861], ["Ga", 0.8293, 0.8162, 0.6944], ["O", 0.6286, 0.1226, 0.4312], ["O", 0.6341, 0.6266, 0.9894], ["O", 0.1559, 0.7849, 0.6487], ["O", 0.7033, 0.7636, 0.4596], ["Ga", 0.9174, 0.8984, 0.9296], ["Ga", 0.7317, 0.3493, 0.7008], ["Ga", 0.8785, 0.5567, 0.7139], ["O", 0.1327, 0.122, 0.9898], ["Ga", 0.7548, 0.767, 0.5095], ["O", 0.7835, 0.2804, 0.9108], ["O", 0.8849, 0.6871, 0.5337], ["O", 0.0956, 0.5356, 0.5308], ["Ga", 0.0616, 0.6413, 0.647], ["O", 0.3874, 0.2378, 0.717], ["O", 0.9591, 0.4922, 0.7587], ["O", 0.3949, 0.1129, 0.8233]]}, "structure_after_r2scan": {"lattice_angstrom": [[11.106, 0.0, 0.0], [0.0, 11.106, 0.0], [0.0, 0.0, 33.588]], "sites_fractional": [["Si", 0.9904, 0.9734, 0.4164], ["Ge", 0.2499, 0.2557, 0.4132], ["Si", 0.0326, 0.5063, 0.4127], ["Ge", 0.2251, 0.7313, 0.4091], ["Si", 0.533, 0.0183, 0.4124], ["Ge", 0.7265, 0.2431, 0.4158], ["Si", 0.4634, 0.4686, 0.4168], ["Ge", 0.7698, 0.7803, 0.4113], ["Si", 0.1237, 0.3727, 0.3684], ["Ge", 0.3773, 0.1161, 0.3744], ["Si", 0.1137, 0.8719, 0.3697], ["Ge", 0.383, 0.6235, 0.3737], ["Si", 0.6106, 0.3746, 0.3737], ["Ge", 0.8846, 0.1295, 0.3781], ["Si", 0.6288, 0.8822, 0.369], ["Ge", 0.8773, 0.6167, 0.3766], ["Si", 0.0, 0.2468, 0.331], ["Ge", 0.2452, 0.9976, 0.3313], ["Si", 0.9955, 0.7423, 0.331], ["Ge", 0.2519, 0.5022, 0.3303], ["Si", 0.4973, 0.2476, 0.3316], ["Ge", 0.7565, 0.0092, 0.3311], ["Si", 0.5046, 0.7504, 0.3313], ["Ge", 0.7431, 0.4986, 0.3331], ["Si", 0.1223, 0.125, 0.2893], ["Ge", 0.3778, 0.375, 0.2893], ["Si", 0.1223, 0.625, 0.2893], ["Ge", 0.3778, 0.875, 0.2893], ["Si", 0.6223, 0.125, 0.2893], ["Ge", 0.8778, 0.375, 0.2893], ["Si", 0.6223, 0.625, 0.2893], ["Ge", 0.8778, 0.875, 0.2893], ["Si", 0.0027, 0.0, 0.248], ["Ge", 0.2472, 0.25, 0.248], ["Si", 0.0027, 0.5, 0.248], ["Ge", 0.2472, 0.75, 0.248], ["Si", 0.5027, 0.0, 0.248], ["Ge", 0.7472, 0.25, 0.248], ["Si", 0.5027, 0.5, 0.248], ["Ge", 0.7472, 0.75, 0.248], ["Si", 0.1223, 0.375, 0.2067], ["Ge", 0.3778, 0.125, 0.2067], ["Si", 0.1223, 0.875, 0.2067], ["Ge", 0.3778, 0.625, 0.2067], ["Si", 0.6223, 0.375, 0.2067], ["Ge", 0.8778, 0.125, 0.2067], ["Si", 0.6223, 0.875, 0.2067], ["Ge", 0.8778, 0.625, 0.2067], ["Si", 0.0027, 0.25, 0.1653], ["Ge", 0.2472, 0.0, 0.1653], ["Si", 0.0027, 0.75, 0.1653], ["Ge", 0.2472, 0.5, 0.1653], ["Si", 0.5027, 0.25, 0.1653], ["Ge", 0.7472, 0.0, 0.1653], ["Si", 0.5027, 0.75, 0.1653], ["Ge", 0.7472, 0.5, 0.1653], ["Si", 0.1223, 0.125, 0.124], ["Ge", 0.3778, 0.375, 0.124], ["Si", 0.1223, 0.625, 0.124], ["Ge", 0.3778, 0.875, 0.124], ["Si", 0.6223, 0.125, 0.124], ["Ge", 0.8778, 0.375, 0.124], ["Si", 0.6223, 0.625, 0.124], ["Ge", 0.8778, 0.875, 0.124], ["Si", 0.9969, 0.0006, 0.0837], ["Ge", 0.2546, 0.2494, 0.0813], ["Si", 0.0024, 0.4966, 0.084], ["Ge", 0.2523, 0.7467, 0.0824], ["Si", 0.5042, 0.0013, 0.08], ["Ge", 0.7436, 0.2547, 0.0823], ["Si", 0.5012, 0.5028, 0.0815], ["Ge", 0.7486, 0.7511, 0.0821], ["Si", 0.1221, 0.3729, 0.0426], ["Ge", 0.3879, 0.1318, 0.0361], ["Si", 0.1147, 0.8679, 0.0462], ["Ge", 0.3828, 0.6312, 0.0355], ["Si", 0.5991, 0.3595, 0.0412], ["Ge", 0.8805, 0.1311, 0.0411], ["Si", 0.6243, 0.8726, 0.0376], ["Ge", 0.8832, 0.6231, 0.0427], ["Si", 0.0354, 0.2226, 0.0018], ["Ge", 0.2315, 0.0023, 0.0084], ["Si", 0.0214, 0.7307, 0.003], ["Ge", 0.2226, 0.5173, 0.0006], ["Si", 0.4942, 0.186, 0.9741], ["Ge", 0.7325, 0.0271, 0.9991], ["Si", 0.5368, 0.7281, 0.9932], ["Ge", 0.7249, 0.5063, 0.0117], ["Ga", 0.8565, 0.765, 0.86], ["Ga", 0.8891, 0.3716, 0.9323], ["Ga", 0.7148, 0.2917, 0.8573], ["Ga", 0.1137, 0.372, 0.4897], ["Ga", 0.5498, 0.5178, 0.8574], ["O", 0.7968, 0.702, 0.7408], ["O", 0.2342, 0.4878, 0.7453], ["O", 0.6282, 0.9975, 0.7996], ["O", 0.9864, 0.4106, 0.889], ["Ga", 0.9247, 0.1708, 0.5546], ["O", 0.5566, 0.3359, 0.5214], ["O", 0.1989, 0.1088, 0.7544], ["O", 0.8088, 0.4202, 0.5474], ["Ga", 0.2014, 0.1734, 0.7027], ["Ga", 0.07, 0.1217, 0.7913], ["O", 0.5585, 0.6958, 0.8557], ["O", 0.2263, 0.0177, 0.6794], ["O", 0.4391, 0.9956, 0.7456], ["Ga", 0.0913, 0.9, 0.68], ["Ga", 0.4639, 0.7173, 0.8102], ["O", 0.4812, 0.5079, 0.9083], ["O", 0.719, 0.9467, 0.7196], ["Ga", 0.9012, 0.7247, 0.7823], ["O", 0.3551, 0.183, 0.6299], ["O", 0.6976, 0.4656, 0.8795], ["Ga", 0.5952, 0.6301, 0.7275], ["O", 0.0884, 0.1744, 0.844], ["Ga", 0.3391, 0.0259, 0.6344], ["O", 0.1471, 0.525, 0.6669], ["Ga", 0.3562, 0.9526, 0.8442], ["O", 0.4304, 0.913, 0.6641], ["Ga", 0.5915, 0.9221, 0.7545], ["Ga", 0.081, 0.9773, 0.8686], ["O", 0.5307, 0.0382, 0.5697], ["Ga", 0.3651, 0.3963, 0.9236], ["O", 0.7628, 0.2359, 0.7387], ["O", 0.2707, 0.4135, 0.5064], ["O", 0.0111, 0.4262, 0.4514], ["O", 0.9744, 0.5641, 0.5981], ["O", 0.2696, 0.9352, 0.5921], ["Ga", 0.5825, 0.801, 0.8991], ["Ga", 0.4422, 0.4369, 0.5046], ["Ga", 0.3598, 0.8793, 0.4765], ["Ga", 0.1668, 0.8291, 0.7831], ["O", 0.8575, 0.3972, 0.6791], ["O", 0.2907, 0.3258, 0.8772], ["Ga", 0.69, 0.0435, 0.5552], ["O", 0.9106, 0.6649, 0.678], ["Ga", 0.0907, 0.9496, 0.5824], ["O", 0.4948, 0.5205, 0.4601], ["O", 0.0876, 0.4443, 0.8228], ["Ga", 0.7148, 0.3201, 0.5112], ["O", 0.8822, 0.8837, 0.4294], ["Ga", 0.4026, 0.2542, 0.8413], ["O", 0.9014, 0.0814, 0.7773], ["Ga", 0.3376, 0.9206, 0.7111], ["O", 0.6302, 0.642, 0.5294], ["Ga", 0.199, 0.3841, 0.6387], ["O", 0.9942, 0.8233, 0.8839], ["Ga", 0.8742, 0.3145, 0.7688], ["O", 0.9717, 0.037, 0.9058], ["Ga", 0.9923, 0.4123, 0.5668], ["Ga", 0.3979, 0.9664, 0.5507], ["O", 0.5025, 0.3229, 0.951], ["O", 0.8717, 0.1383, 0.6751], ["O", 0.2451, 0.4424, 0.9543], ["O", 0.2056, 0.8411, 0.7289], ["Ga", 0.9452, 0.2777, 0.6551], ["O", 0.3628, 0.3647, 0.4253], ["O", 0.7677, 0.4536, 0.9593], ["O", 0.4489, 0.5416, 0.727], ["O", 0.2931, 0.0083, 0.5081], ["O", 0.3276, 0.8186, 0.8112], ["O", 0.5172, 0.7868, 0.9493], ["O", 0.7706, 0.1664, 0.5276], ["Ga", 0.0929, 0.4377, 0.7671], ["Ga", 0.8236, 0.1099, 0.9072], ["O", 0.1111, 0.2709, 0.6702], ["Ga", 0.3834, 0.4587, 0.7698], ["Ga", 0.1488, 0.0855, 0.494], ["O", 0.6309, 0.1405, 0.9807], ["O", 0.0364, 0.2746, 0.7632], ["Ga", 0.5031, 0.7606, 0.6509], ["O", 0.9871, 0.8195, 0.5756], ["Ga", 0.1216, 0.3257, 0.8624], ["O", 0.4218, 0.1158, 0.9392], ["O", 0.5468, 0.756, 0.7636], ["O", 0.7854, 0.9994, 0.9476], ["O", 0.8302, 0.0622, 0.5884], ["O", 0.4046, 0.5469, 0.5473], ["O", 0.9453, 0.9195, 0.7057], ["Ga", 0.4395, 0.2726, 0.6663], ["O", 0.694, 0.4947, 0.7232], ["O", 0.9496, 0.279, 0.601], ["O", 0.4476, 0.5469, 0.8122], ["O", 0.4472, 0.7563, 0.5994], ["O", 0.4788, 0.9456, 0.4491], ["O", 0.7339, 0.8813, 0.5449], ["O", 0.2752, 0.9102, 0.9676], ["O", 0.4661, 0.9172, 0.8852], ["Ga", 0.3047, 0.5458, 0.6927], ["O", 0.1982, 0.6712, 0.5734], ["O", 0.8665, 0.6256, 0.8302], ["O", 0.5495, 0.3186, 0.8514], ["O", 0.4308, 0.8242, 0.5235], ["Ga", 0.8138, 0.8038, 0.5887], ["O", 0.1075, 0.9596, 0.8128], ["O", 0.735, 0.6664, 0.6027], ["O", 0.7609, 0.3212, 0.459], ["O", 0.3548, 0.6811, 0.6639], ["O", 0.0442, 0.9994, 0.6324], ["Ga", 0.7836, 0.0133, 0.8123], ["O", 0.8277, 0.3541, 0.8203], ["Ga", 0.756, 0.5687, 0.5601], ["O", 0.0151, 0.2905, 0.5265], ["O", 0.7993, 0.8748, 0.6402], ["O", 0.8435, 0.8554, 0.8138], ["Ga", 0.486, 0.6885, 0.5497], ["O", 0.9811, 0.2764, 0.9612], ["O", 0.0612, 0.062, 0.5428], ["Ga", 0.2376, 0.5147, 0.5508], ["Ga", 0.8795, 0.018, 0.6374], ["Ga", 0.8389, 0.0657, 0.7249], ["Ga", 0.0219, 0.6652, 0.554], ["O", 0.3762, 0.3044, 0.7885], ["Ga", 0.9276, 0.4774, 0.8411], ["Ga", 0.6241, 0.4344, 0.9307], ["O", 0.9409, 0.8006, 0.971], ["Ga", 0.2761, 0.7402, 0.6156], ["O", 0.7663, 0.1184, 0.8549], ["O", 0.126, 0.613, 0.4229], ["Ga", 0.3659, 0.1437, 0.765], ["O", 0.0616, 0.7063, 0.7813], ["O", 0.1151, 0.6318, 0.985], ["O", 0.7515, 0.8106, 0.899], ["O", 0.2414, 0.9753, 0.8838], ["O", 0.1825, 0.2261, 0.4633], ["O", 0.0666, 0.0084, 0.4551], ["Ga", 0.357, 0.9696, 0.9266], ["O", 0.3489, 0.4125, 0.6605], ["O", 0.5981, 0.2784, 0.6671], ["O", 0.2515, 0.7789, 0.4582], ["O", 0.1705, 0.4025, 0.5871], ["O", 0.6266, 0.7294, 0.6842], ["Ga", 0.8048, 0.8071, 0.6928], ["O", 0.6258, 0.1197, 0.4285], ["O", 0.6248, 0.6112, 0.9855], ["O", 0.1313, 0.7723, 0.646], ["O", 0.6946, 0.7528, 0.456], ["Ga", 0.9042, 0.8859, 0.9283], ["Ga", 0.7066, 0.3408, 0.6987], ["Ga", 0.8534, 0.5478, 0.7118], ["O", 0.1309, 0.1193, 0.9889], ["Ga", 0.7359, 0.7569, 0.5066], ["O", 0.7738, 0.2665, 0.9106], ["O", 0.8646, 0.6738, 0.5303], ["O", 0.074, 0.524, 0.5282], ["Ga", 0.036, 0.6291, 0.6444], ["O", 0.3604, 0.2173, 0.713], ["O", 0.9331, 0.4794, 0.7556], ["O", 0.3792, 0.1005, 0.8208]]}, "definitions": "The barrier for holes is the channel's valence edge less the insulator's, and that for electrons is the insulator's conduction edge less the channel's. By our own rule, the glass's valence edge passes over one filled level for every 20 anions, which in oxides usually puts it 0.2 to 0.7 eV under the highest, and with nitrogen can put it further. Its conduction edge passes over up to as many empty levels that are spread over fewer than ten atoms.", "notes_on_the_results": {"why_null": "Most of this design's stacks have no gap, so charge can cross their interfaces and pin the line-up. The mean barriers are left null, as are those of each stack with no gap."}, "run_times": ["r²SCAN and HSE06 on the channel's crystal in our DFT code (8 atoms): 40 s on 16 vCPUs (AMD EPYC).", "melt, quench and vibrations of the glass with PET-MAD, 6 runs (125 atoms): 2,142 to 2,286 s each on 4 vCPUs (AMD EPYC).", "r²SCAN relaxation of the glass in our DFT code, 6 runs (125 atoms): 135 to 645 s each on 16 vCPUs (AMD EPYC, Intel Xeon).", "levels of the glass in our DFT code, once with HSE06 and twice with dielectric-dependent PBE0, 6 runs (125 atoms): 434 to 827 s each on 16 vCPUs (AMD EPYC).", "melt and quench of the insulator on the channel with PET-MAD, 10 runs (249 atoms): 562 to 6,340 s each on 16 vCPUs (AMD EPYC, Intel Xeon).", "r²SCAN relaxation of the stack in our DFT code, 10 runs (249 atoms): 176 to 608 s each on 16 vCPUs (AMD EPYC, Intel Xeon)."]}